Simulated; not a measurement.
{"formula": "MgAl2O4", "space_group": "Cmcm", "property": "point defect", "of": {"defect": "interstitial Al"}, "method": {"name": "r²SCAN supercell at one k-point, searched from several starting structures in PBEsol, corrected for its size, and set against HSE06's band edges", "program": "VASP 6.6.1, with our DFT code for the band edges and the permittivity, and pydefect 0.10.1 for the correction", "known_error": "This sort of defect wasn't checked systematically, but donors' levels deeper than 0.1 eV were 0.4 eV from measured ones on average, and anion vacancies' 0.6 eV; formation energies were 0.5 eV off for Schottky and Frenkel pairs, nearly all in halides, and a like calculation of neutral oxygen vacancies was 0.8 eV off."}, "notes": ["Charges from +3 to +1 were calculated, in a supercell of 112 atoms whose images lie 10.7 Å apart. There, at one mean-value k-point, away from Γ, VASP relaxed eight defect structures with PBEsol, and then, with r²SCAN, the best at each charge that the defect held. A relaxation stops, often at its first step in the second functional, once it is predicted to gain under 4 meV more in the first or 8 meV in the second, and that gain is counted. One that runs out of steps may have up to 50 meV left. The size correction (after Kumagai and Oba) uses a static permittivity of 11.5 to 18.4 by axis.", "The remaining notes are on the crystal's structure and ground state.", "The gap in r²SCAN is typically 20 to 30% too narrow, by our tests."], "caution": "Some of these results are doubtful; see the notes after them.", "values": {"host_band_gap_eV": 7.12, "stable_charges": [3, 1], "further_charges_may_be_stable": true, "transition_levels": [{"charges": "+3/+1", "above_valence_band_eV": 5.0, "below_conduction_band_eV": 2.12}], "formation_energy_with_fermi_level_at_valence_band_top_eV": {"+3": -6.42, "+2": -1.31, "+1": 3.58}, "formation_energy_with_fermi_level_in_mid_gap_eV": 4.26, "growth_for_these_energies": {"favours_the_defect": "most", "chemical_potentials_from_elements_at_0_K_eV": {"Al": 0.0}, "in_equilibrium_with": ["the phases into which the crystal would decompose, in its place", "elemental Al"]}, "opposite_growth": {"chemical_potentials_from_elements_at_0_K_eV": {"Al": -6.62}, "in_equilibrium_with": ["the phases into which the crystal would decompose, in its place", "O₂ gas at 1000 K and 1 bar", "solid MgO from the Materials Project"], "adds_to_formation_energy_eV": 6.62}, "capture_of_a_carrier": {"charge_before": 1, "captures": "hole", "zero_phonon_line_eV": 4.89, "relaxation_energy_eV": 1.78, "mean_phonon_energy_meV": 77, "huang_rhys_factor": 23.2, "classical_barrier_to_nonradiative_capture_eV": 1.36, "emission_peak_if_radiative_eV": 3.11, "emission_width_at_300_K_eV": 0.92}}, "structure": {"cell": {"a": 2.775, "b": 9.17, "c": 9.372}, "sites": [["Mg", "4c", 0, 0.1113, 0.25], ["Al", "8f", 0, 0.3656, 0.0731], ["O", "4a", 0, 0, 0], ["O", "4c", 0, 0.4518, 0.25], ["O", "8f", 0, 0.2699, 0.6101]], "relaxed_in": "r²SCAN", "starting_structure": "a calculated one from the Open Quantum Materials Database"}, "ground_state": {"method": "r²SCAN", "program": "our DFT code", "energy_above_hull_meV_per_atom": 97, "magnetic_order": "none"}, "notes_on_the_results": {"notes": ["Aligned by the mean electrostatic potential, HSE06's valence-band top lies 0.93 eV below r²SCAN's, and its conduction-band bottom 0.04 eV above r²SCAN's, whose gap is 6.15 eV with the supercell's settings. Unless it is said below, a deep level stays put while those edges move, so its depth changes by that edge's shift.", "The level (+3/+1) takes more than one electron at once (negative U), and there the charge +2 lies 0.11 eV higher.", "At a charge of +3, it has 4 O at 1.67 to 1.69 Å. At a charge of +1, it has 4 O at 1.75 to 1.85 Å.", "These energies put the crystal 55 meV per atom above its competing phases of other formulas, so it is taken as level with them, which narrows the chemical potentials' range or fixes them.", "At a charge of +1 the defect can capture a hole from the valence-band top, which frees 4.89 eV. The atoms then move, by 2.4 amu^½ Å in mass-weighted distance, and give 1.78 eV to phonons, so the emission peaks at 3.11 eV. Of that relaxation, 0.48 eV is the correction for the cell's size, mostly for the ions' polarisation beyond it. The motion and its forces are only those within the cell. By the forces that set off that motion, the phonons' mean energy is 77 meV, and so the Huang–Rhys factor is 23. That makes the band 0.87 eV wide at half its height in the cold, and 0.92 eV at 300 K. The two states' parabolas cross 1.4 eV up, which is the classical barrier to capture without light. Any error in HSE06's gap passes into these energies. This capture is at the level (+2/+1), 4.89 eV above the valence-band top and 2.23 eV below the conduction-band bottom. That isn't among the levels above, since the state at a charge of +2 misses being stable by 0.11 eV where it comes nearest. In that state, with one unpaired electron and 75% of the atoms' spin on two Al and two O, it has 4 O at 1.71 to 1.78 Å. Stiff modes rule the phonons' mean energy, so the Huang–Rhys factor is a lower bound. The hole is taken from its band's edge, though by this method it first traps itself in this crystal, by 0.88 eV, which would lower the zero-phonon line by as much. In our tests in GaN, this method's emission peaks were 0.15 to 0.9 eV too low.", "No run was made at a negative charge, since the search stops where PBEsol shows no level of the defect's own for more electrons, so such a state isn't ruled out. No search was made for a distortion that traps its electron on the host's atoms, and one so light is taken to stay free.", "No charge more negative than +1 was calculated. The defect may rearrange again to take more carriers, so which of those are stable isn't known.", "These numbers aren't settled, and are only for information. With the Fermi level at the valence-band top, the formation energy came out at 10.67 eV at a charge of 0. Counted from the valence-band top, the runs put the level (+1/0) at 7.09 eV.", "O₂ is taken as no richer than at 1000 K and 1 bar, and all else is at 0 K. With the Fermi level less than 2.14 eV above the valence-band top its energy is below zero, so it would form until it had pushed the Fermi level back. No growth is in equilibrium with so unstable a crystal. Its own atoms' chemical potentials are on average 0.06 eV higher than those that are used, and one element's may be several times that, which would shift the formation energies, but not the levels.", "The size correction reaches 1.9 eV, so the energy at a charge of +3 is less sure. Each charge's spin was chosen in PBEsol, at a k-point that splits degenerate levels, so a higher one may be the true one. Only its likeliest places were calculated, so a lower one may have been missed. Only the nearest neighbours are listed, so longer bonds may be left out. HSE06 often makes so wide a gap too narrow, by a few tenths of an eV or, in the widest, by over 2 eV, so levels may lie further from one edge or both than is given, and one just inside the true gap may be missed. The edges' error also passes into the formation energies of charged states, and of those with a shallow or localised carrier.", "The remaining notes are on the crystal's structure and ground state.", "The crystal lies 97 meV per atom above another structure of this formula, a measured one (COD 9005807) in space group Fd-3m."]}, "run_times": {"this_property": ["Our DFT code, r²SCAN single point (14 atoms, 80 k-points): 6 s on 4 vCPUs (AMD EPYC).", "Our DFT code, HSE06 single point with band energies (14 atoms, 40 k-points, bands at 3 k-points): 22 s on 16 vCPUs (AMD EPYC).", "Our DFT code, r²SCAN single point with band energies (14 atoms, 225 k-points, bands at 4 k-points): 14 s on 4 vCPUs (Intel Xeon).", "Our DFT code, r²SCAN DFPT Γ-point phonons, permittivity and Born charges with their ground state (14 atoms, 80 k-points, further k-points of its own for the field's response): 14 s on 16 vCPUs (AMD EPYC).", "pydefect, finite-size charge corrections, 13 runs: 2 to 3 s each on 4 vCPUs (Intel Xeon), summing to 28 s.", "Its runs, timed or not, include those on the perfect crystal, and any on an element, but not those behind its hull of competing phases."]}}